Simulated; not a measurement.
{"material": "amorphous SiO₂/largely crystalline HfO₂ with an oxide layer of 75% Ra and 25% Ta", "family": "dipole layers between amorphous silica and largely crystalline hafnia", "design": {"dopant": "Ra", "codopant": "Ta", "share": 25}, "added_cations_1e14_per_cm2": {"Ra": 5.44, "Ta": 1.81}, "method": "Learned potentials made this structure. NEP89 quenched the two films, and PET-MAD relaxed them, and then, with every mass set to 25 u, melted the middle of the stack at 5000 K, held it at 3200 K for 4.5 ps, cooled it to 1400 K in 9 ps and then to 100 K, and relaxed it. r²SCAN at 500 eV (PAW, Γ point, dipole correction) then relaxed it for up to 12 steps, towards 0.12 eV/Å. Atoms tagged 0 stayed where the potentials put them, and those tagged 2 moved as one body. The undoped stacks' and crystalline oxides' values were calculated beforehand in the DFT code, with the same PAW files. A threshold shift is the vacuum step of a blank, which is the same stack with a layer of HfO₂, less this stack's.", "check_against_measurements": "This method missed its check: for six elements, differences between mean shifts were 0.32 V off, where 0.25 was allowed and predicting no change gives 0.44. That supports a large change's direction, and not its size. The other quantities are unchecked. No measured shift was compared for Ra.", "limits": "There is no silicon channel, gate metal or fixed charge, and the layer was put at the interface by hand. The potentials have no explicit long-range electrostatics. PET-MAD's energies favour large dipoles more than r²SCAN's do, so it probably exaggerates differences between layers. The slab's free faces can set its gap. The melt's height is fixed by an assumed volume for each oxide, which the added thickness mostly repeats.", "note": "This is one small glass. Its step scatters from glass to glass by 0.6 to 1.2 V, depending on the layer, so only the mean of many is a prediction. A state's shares are as the DFT code divides it among the atoms, and another division would give other shares.", "zero_of_the_shifts": "The blank only adds HfO₂ to HfO₂, which should shift nothing, yet its vacuum step lies 0.26 ± 0.05 V from that of the stack with no layer, for an unknown cause. So the zero of these shifts is unsure by about that much, and those from the blank were mostly more negative than the measured ones.", "threshold_shift_of_all_cells_V": {"mean": -0.951, "standard_error": 0.089, "cells": 128, "mean_from_the_stack_with_no_layer": -0.686}, "r2SCAN": {"vacuum_step_hafnia_less_silica_eV": -1.554, "slab_gap_eV": 3.24, "highest_filled_state_shares": {"O": 0.94, "Si": 0.04, "Hf": 0.0, "Ra": 0.03, "Ta": 0.0}, "lowest_empty_state_shares": {"O": 0.45, "Si": 0.0, "Hf": 0.52, "Ra": 0.0, "Ta": 0.02}, "threshold_shift_V": 0.131, "largest_force_left_eV_per_angstrom": 0.117, "dopants": {"Ra": {"effective_coordination_number": 5.74, "oxygen_bond_angstrom": 2.802, "share_of_its_oxygens_on_Si": 0.48, "share_of_its_oxygens_on_Hf": 0.78}, "Ta": {"effective_coordination_number": 4.21, "oxygen_bond_angstrom": 1.899, "share_of_its_oxygens_on_Si": 0.3, "share_of_its_oxygens_on_Hf": 0.6}}, "Si_O_Si_bridges": 40, "oxygens_on_one_Si": 16, "O_O_bonds": 0}, "structure_from_the_learned_potentials": {"cell_angstrom": [10.5, 10.5, 30.0], "elements": "O O Si O O O O O O Si Si O Si Si Si O O O Si O O O Si O O O Si Si O O Si O O O Si O Si O O Si O O O O O Si O Si O Si Si O O Si Si Si O O O O O Si O O O O Si Si O O O O Hf Hf O Hf O O Hf O Hf O O Hf Hf O Hf O Hf O O O O O O Hf O O O O O Hf O Hf O O Hf Hf O O Hf O O O O O O O O O Hf O O O O Hf O O Hf Hf Hf O O Hf O Hf Hf O O O O O Hf O O Ra O O Ra O Ra Ra O Ra O Ra Ta O O O O Ta O", "tags": "1000010001111101010001000001111010010001110111011001110010010001001010101112121211112221212222111111221111212121222121221211221211112222222211221111111111111111111", "positions_angstrom": [[4.575, 4.484, 9.954], [2.27, 1.735, 8.357], [4.449, 5.534, 6.159], [8.019, 7.15, 5.167], [8.524, 3.012, 6.391], [2.217, 5.441, 11.499], [5.318, 6.712, 5.419], [0.569, 9.319, 8.607], [6.514, 10.289, 7.657], [2.895, 0.772, 9.516], [0.593, 5.435, 11.773], [5.971, 8.63, 9.829], [3.652, 6.644, 15.621], [1.088, 0.34, 12.125], [6.81, 8.898, 8.475], [7.031, 0.201, 11.011], [5.598, 1.404, 5.794], [8.351, 9.009, 9.086], [6.651, 0.181, 6.059], [6.735, 7.722, 7.365], [9.37, 0.597, 7.81], [9.37, 8.71, 14.266], [8.494, 4.187, 7.504], [1.124, 5.967, 8.282], [9.398, 8.479, 6.858], [2.342, 7.92, 7.136], [1.857, 1.486, 6.769], [9.824, 2.758, 13.021], [4.278, 1.284, 10.17], [0.086, 6.886, 12.37], [7.323, 1.401, 12.13], [7.057, 4.287, 8.204], [8.66, 2.363, 11.935], [2.818, 5.676, 6.065], [5.484, 4.293, 8.549], [3.394, 3.166, 11.732], [4.62, 2.615, 6.292], [8.17, 0.663, 5.622], [8.886, 5.684, 7.088], [4.713, 0.321, 16.079], [10.246, 9.955, 11.683], [1.82, 3.885, 9.57], [1.88, 10.378, 6.537], [7.774, 8.278, 11.856], [0.544, 1.654, 12.89], [0.43, 4.621, 9.066], [4.791, 5.529, 7.755], [3.052, 4.288, 10.613], [5.414, 9.681, 15.116], [1.972, 9.331, 7.771], [1.638, 6.504, 6.816], [9.308, 2.809, 14.536], [1.857, 9.823, 13.122], [6.449, 9.213, 11.273], [9.27, 1.555, 6.487], [6.573, 7.714, 5.745], [10.272, 5.298, 10.385], [0.367, 1.914, 6.21], [4.869, 4.063, 5.56], [5.284, 8.917, 12.357], [4.868, 2.918, 7.893], [9.285, 6.987, 6.205], [3.149, 9.836, 8.763], [5.594, 1.649, 16.214], [9.59, 3.572, 8.532], [6.321, 9.27, 5.272], [4.49, 1.958, 11.654], [9.541, 9.507, 8.114], [1.83, 0.66, 10.741], [3.066, 2.214, 5.972], [0.084, 4.232, 12.748], [0.346, 6.641, 5.814], [4.812, 4.697, 20.675], [8.136, 2.098, 20.676], [10.339, 7.012, 17.587], [3.125, 0.701, 23.296], [10.3, 5.742, 21.152], [8.374, 9.792, 22.817], [3.173, 6.17, 18.449], [6.623, 7.387, 24.83], [1.974, 9.499, 20.578], [3.958, 9.094, 20.094], [0.077, 8.585, 20.793], [10.307, 0.985, 18.748], [10.124, 5.948, 23.307], [3.12, 4.574, 24.781], [8.378, 3.284, 24.404], [5.062, 6.792, 19.235], [4.876, 8.535, 24.401], [6.681, 3.639, 20.527], [1.376, 7.064, 23.015], [4.873, 1.819, 23.01], [4.875, 7.066, 23.012], [3.122, 9.825, 24.764], [9.135, 9.768, 18.722], [8.607, 9.304, 20.522], [1.043, 2.536, 19.469], [4.224, 4.425, 18.757], [7.09, 8.156, 17.098], [1.416, 5.192, 19.244], [10.123, 7.386, 24.83], [3.125, 5.948, 23.307], [3.569, 6.279, 21.14], [8.283, 5.209, 20.572], [4.852, 5.716, 15.124], [2.52, 5.772, 16.483], [6.624, 5.951, 23.304], [5.092, 7.87, 21.056], [10.128, 2.134, 24.824], [2.066, 7.719, 19.186], [8.375, 8.538, 24.402], [3.212, 7.821, 14.612], [8.38, 4.543, 22.824], [1.379, 1.818, 23.005], [1.37, 9.79, 22.817], [6.466, 6.098, 21.242], [6.627, 9.83, 24.773], [8.631, 7.191, 19.787], [4.88, 9.791, 22.818], [10.129, 4.576, 24.781], [0.242, 6.993, 19.583], [3.125, 2.131, 24.83], [6.809, 0.7, 21.174], [1.487, 10.357, 18.93], [4.87, 4.54, 22.825], [4.874, 3.284, 24.406], [8.429, 1.91, 18.772], [6.625, 4.577, 24.775], [3.842, 9.69, 13.654], [5.528, 8.509, 18.186], [8.417, 6.691, 17.549], [6.579, 8.807, 20.007], [8.373, 7.067, 23.013], [10.126, 0.699, 23.297], [6.624, 2.137, 24.826], [1.375, 8.534, 24.402], [6.624, 0.701, 23.299], [3.127, 7.384, 24.833], [10.124, 9.828, 24.772], [8.376, 1.818, 23.011], [0.07, 1.22, 16.835], [4.672, 10.204, 17.615], [1.377, 3.283, 24.403], [1.375, 4.539, 22.822], [4.116, 0.912, 12.798], [6.124, 4.055, 16.765], [3.229, 0.31, 15.423], [8.271, 4.966, 18.61], [1.258, 9.298, 16.259], [6.038, 2.409, 11.879], [6.677, 7.414, 14.322], [0.31, 3.876, 16.316], [3.028, 3.634, 20.968], [8.117, 0.584, 15.77], [9.684, 0.644, 20.978], [4.529, 1.393, 19.673], [1.151, 3.926, 20.676], [9.626, 3.496, 20.846], [2.874, 0.616, 21.277], [7.462, 0.57, 13.466], [8.074, 5.723, 15.931], [9.544, 8.458, 12.502], [4.159, 7.449, 17.027]]}, "structure_after_r2SCAN": {"cell_angstrom": [10.5, 10.5, 30.0], "elements": "O O Si O O O O O O Si Si O Si Si Si O O O Si O O O Si O O O Si Si O O Si O O O Si O Si O O Si O O O O O Si O Si O Si Si O O Si Si Si O O O O O Si O O O O Si Si O O O O Hf Hf O Hf O O Hf O Hf O O Hf Hf O Hf O Hf O O O O O O Hf O O O O O Hf O Hf O O Hf Hf O O Hf O O O O O O O O O Hf O O O O Hf O O Hf Hf Hf O O Hf O Hf Hf O O O O O Hf O O Ra O O Ra O Ra Ra O Ra O Ra Ta O O O O Ta O", "tags": "1000010001111101010001000001111010010001110111011001110010010001001010101112121211112221212222111111221111212121222121221211221211112222222211221111111111111111111", "positions_angstrom": [[4.582, 4.494, 9.952], [2.27, 1.735, 8.357], [4.449, 5.534, 6.159], [8.019, 7.15, 5.167], [8.524, 3.012, 6.391], [2.226, 5.429, 11.497], [5.318, 6.712, 5.419], [0.569, 9.319, 8.607], [6.514, 10.289, 7.657], [2.907, 0.771, 9.513], [0.598, 5.413, 11.775], [5.988, 8.608, 9.832], [3.631, 6.7, 15.706], [1.104, 0.306, 12.1], [6.81, 8.898, 8.475], [7.022, 0.184, 10.99], [5.598, 1.404, 5.794], [8.353, 9.007, 9.074], [6.651, 0.181, 6.059], [6.735, 7.722, 7.365], [9.37, 0.597, 7.81], [9.417, 8.727, 14.271], [8.494, 4.187, 7.504], [1.124, 5.967, 8.282], [9.398, 8.479, 6.858], [2.342, 7.92, 7.136], [1.857, 1.486, 6.769], [9.821, 2.718, 12.971], [4.292, 1.288, 10.148], [0.094, 6.841, 12.404], [7.334, 1.403, 12.083], [7.057, 4.287, 8.204], [8.675, 2.358, 11.846], [2.818, 5.676, 6.065], [5.484, 4.293, 8.549], [3.407, 3.15, 11.718], [4.62, 2.615, 6.292], [8.17, 0.663, 5.622], [8.886, 5.684, 7.088], [4.766, 0.298, 16.086], [10.275, 9.912, 11.648], [1.83, 3.883, 9.563], [1.88, 10.378, 6.537], [7.794, 8.268, 11.873], [0.543, 1.628, 12.824], [0.438, 4.619, 9.068], [4.791, 5.529, 7.755], [3.058, 4.28, 10.617], [5.475, 9.669, 15.126], [1.972, 9.331, 7.771], [1.638, 6.504, 6.816], [9.281, 2.775, 14.466], [1.896, 9.805, 13.084], [6.472, 9.187, 11.295], [9.27, 1.555, 6.487], [6.573, 7.714, 5.745], [10.281, 5.305, 10.374], [0.367, 1.914, 6.21], [4.869, 4.063, 5.56], [5.307, 8.888, 12.373], [4.868, 2.918, 7.893], [9.285, 6.987, 6.205], [3.149, 9.836, 8.763], [5.59, 1.653, 16.217], [9.59, 3.572, 8.532], [6.321, 9.27, 5.272], [4.508, 1.941, 11.644], [9.541, 9.507, 8.114], [1.846, 0.657, 10.723], [3.066, 2.214, 5.972], [0.094, 4.188, 12.708], [0.346, 6.641, 5.814], [4.761, 4.747, 20.716], [8.064, 2.138, 20.718], [10.311, 7.08, 17.696], [3.072, 0.722, 23.367], [10.259, 5.769, 21.228], [8.322, 9.814, 22.888], [3.11, 6.184, 18.477], [6.571, 7.409, 24.901], [1.928, 9.559, 20.609], [3.921, 9.154, 20.157], [0.036, 8.652, 20.85], [10.263, 1.07, 18.772], [10.072, 5.97, 23.378], [3.068, 4.596, 24.852], [8.325, 3.305, 24.474], [4.968, 6.823, 19.315], [4.823, 8.557, 24.472], [6.608, 3.675, 20.622], [1.323, 7.086, 23.086], [4.82, 1.841, 23.081], [4.822, 7.088, 23.083], [3.07, 9.846, 24.835], [9.081, 9.825, 18.766], [8.559, 9.354, 20.554], [0.993, 2.592, 19.525], [4.191, 4.459, 18.795], [7.012, 8.094, 17.151], [1.374, 5.236, 19.313], [10.07, 7.408, 24.901], [3.072, 5.969, 23.378], [3.521, 6.314, 21.245], [8.221, 5.251, 20.636], [4.852, 5.76, 15.314], [2.446, 5.858, 16.523], [6.571, 5.972, 23.375], [5.033, 7.922, 21.122], [10.076, 2.156, 24.894], [2.046, 7.753, 19.259], [8.322, 8.56, 24.473], [3.212, 7.818, 14.626], [8.327, 4.564, 22.895], [1.326, 1.84, 23.076], [1.317, 9.812, 22.888], [6.418, 6.142, 21.316], [6.574, 9.852, 24.844], [8.614, 7.218, 19.871], [4.827, 9.813, 22.889], [10.077, 4.598, 24.852], [0.227, 7.041, 19.678], [3.072, 2.152, 24.901], [6.77, 0.718, 21.242], [1.441, 10.418, 18.973], [4.818, 4.562, 22.895], [4.821, 3.305, 24.476], [8.362, 1.958, 18.821], [6.572, 4.599, 24.846], [3.867, 9.669, 13.678], [5.477, 8.526, 18.25], [8.396, 6.718, 17.633], [6.539, 8.807, 20.07], [8.32, 7.089, 23.084], [10.074, 0.721, 23.368], [6.572, 2.158, 24.897], [1.322, 8.556, 24.472], [6.572, 0.723, 23.369], [3.074, 7.406, 24.904], [10.071, 9.85, 24.843], [8.323, 1.84, 23.081], [0.034, 1.31, 16.898], [4.714, 10.238, 17.645], [1.325, 3.305, 24.474], [1.322, 4.561, 22.893], [4.151, 0.889, 12.78], [6.19, 4.017, 16.802], [3.285, 0.264, 15.424], [8.108, 5.018, 18.685], [1.271, 9.296, 16.362], [6.051, 2.422, 11.829], [6.708, 7.338, 14.366], [0.144, 4.065, 16.214], [2.982, 3.68, 21.031], [8.132, 0.538, 15.779], [9.619, 0.693, 21.051], [4.435, 1.469, 19.666], [1.108, 3.964, 20.726], [9.55, 3.544, 20.884], [2.823, 0.651, 21.355], [7.472, 0.615, 13.434], [8.277, 5.719, 16.002], [9.573, 8.441, 12.511], [4.043, 7.559, 17.108]]}, "run_times": ["melt and quench of 2 cells with the learned potential PET-MAD, 64 runs (163 atoms): 2,093 to 5,482 s each on 4 vCPUs (AMD EPYC, Intel Xeon).", "r²SCAN relaxation, 128 runs (163 atoms): 359 to 2,235 s each on 16 vCPUs (AMD EPYC, Intel Xeon).", "HSE06 single point, 4 runs (163 atoms): 521 to 1,198 s each on 16 vCPUs (AMD EPYC, Intel Xeon)."]}